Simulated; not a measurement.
{"formula": "Ca3SnS4", "space_group": "P4/mmm", "property": "relaxed structure and formation energy", "method": {"name": "r²SCAN", "program": "dft", "known_error": "On compounds other than oxides and halides in our tests, it missed measured formation enthalpies by 0.06 eV per atom and volumes by 1.6% on average. Its competing phases and elements may have used any of our builds. Put on one zero, their energies agreed within 0.13 meV per atom in nine of ten, but about one magnetic run in fifty ended in another state."}, "notes": ["A learned potential took the relaxation's first steps, and DFT finished it. No distortion of lower symmetry was looked for, except any that an order of spins or orbitals brings, so the crystal may be unstable against one.", "The values with spin–orbit coupling rest on a further run, with no atom moved. All the others leave it out.", "The hull is built from a list of measured and predicted phases of these elements, in the same method. Most of those were relaxed by a learned potential and then loosely by DFT, which in a few left the potential's cell as it was.", "A label such as Ca1 counts that element's sites, in the structure's order.", "The formation energy is relative to fcc Ca, grey Sn and orthorhombic S₈.", "Our list of phases has no other structure of this formula, so none was compared."], "caution": "Some of these results are doubtful; see the notes after them.", "values": {"formation_energy_eV_per_atom": -1.933, "energy_above_hull_meV_per_atom": 34, "cohesive_energy_eV_per_atom": 4.6, "band_gap_eV": 0.55, "gap_is_direct": false, "least_direct_gap_eV": 0.57, "density_g_per_cm3": 3.23, "volume_Å3_per_atom": 23.57, "magnetic_order": "none", "formation_energy_with_spin_orbit_eV_per_atom": -1.93, "band_gap_with_spin_orbit_eV": 0.5, "least_direct_gap_with_spin_orbit_eV": 0.52, "dimensions_of_bonding": 3, "is_polar": false, "nearest_neighbours_Å": {"Ca–S": 2.84, "Sn–S": 2.86}, "neighbours": {"Ca1": "6 S (2 at 2.84 and 4 at 2.86 Å) [CaS₆ octahedron]", "Ca2": "6 S (5 at 2.86 and 1 at 2.88 Å) [CaS₆ octahedron]", "Sn": "6 S (4 at 2.86 and 2 at 2.91 Å) [SnS₆ octahedron]", "S1": "6 Ca at 2.86 Å", "S2": "4 Sn at 2.86 Å and 2 Ca at 2.88 Å", "S3": "5 Ca (1 at 2.84 and 4 at 2.86 Å) and 1 Sn at 2.91 Å"}, "lowest_mixture_of_other_formulas": [{"formula": "CaS", "space_group": "Fm-3m", "share_of_atoms": 0.75, "formation_energy_eV_per_atom": -2.461, "structure_is_from": "the Materials Project"}, {"formula": "SnS", "space_group": "Pnma", "share_of_atoms": 0.25, "formation_energy_eV_per_atom": -0.488, "structure_is_from": "the Materials Project"}], "energy_above_that_mixture_meV_per_atom": 34}, "structure": {"cell": {"a": 4.05, "c": 11.494}, "sites": [["Ca", "1a", 0, 0, 0], ["Ca", "2h", 0.5, 0.5, 0.2491], ["Sn", "1b", 0, 0, 0.5], ["S", "1c", 0.5, 0.5, 0], ["S", "1d", 0.5, 0.5, 0.5], ["S", "2g", 0, 0, 0.2468]], "relaxed_in": "r²SCAN", "before_relaxation": {"source": "a calculated one from the Alexandria database", "space_group": "P4/mmm", "cell": {"a": 4.066, "c": 11.539}, "sites": [["Ca", "1a", 0, 0, 0], ["Ca", "2h", 0.5, 0.5, 0.2489], ["Sn", "1b", 0, 0, 0.5], ["S", "1c", 0.5, 0.5, 0], ["S", "1d", 0.5, 0.5, 0.5], ["S", "2g", 0, 0, 0.2464]]}}, "notes_on_the_results": {"notes": ["With a gap as narrow as this crystal's, r²SCAN can put the wrong valley lowest, as it does in Ge.", "Through its 6 S, Ca1 shares edges with 12 Ca, and corners with 4 Ca (Ca–S–Ca 180°) and 2 Sn. Through its 6 S, Ca2 shares edges with 8 Ca and 4 Sn, and corners with 6 Ca (Ca–S–Ca 179 to 180°). Through its 6 S, Sn shares edges with 8 Ca and 4 Sn, and corners with 2 Ca and 4 Sn (Sn–S–Sn 180°).", "The relaxed crystal is itself among the listed phases, one from Alexandria.", "No moments survive from a start with parallel spins.", "The band gap is indirect, from R to X. At their nearest, the two edges' k-points lie 0.27 Å⁻¹ apart. The least direct gap lies at X.", "At its size, the gap in r²SCAN is typically 20 to 40% too narrow, by our tests, and can be under half the real one."]}, "run_times": {"relaxation_and_ground_state": ["The learned potential PET-MAD, first guess at the structure, which DFT may not use (8 atoms): 9 s on 4 vCPUs (AMD EPYC).", "r²SCAN single point, 3 runs (8 atoms): from 6 s (32 k-points) to 9 s (50 k-points, spin-polarised) on 4 vCPUs (AMD EPYC), summing to 23 s.", "r²SCAN relaxation (8 atoms, 50 k-points, 4 steps): 10 s on 4 vCPUs (AMD EPYC).", "r²SCAN single point with band energies, 4 runs (8 atoms, 50 k-points): from 7 s (bands at 5 k-points) to 12 s (bands at 59 k-points) on 4 vCPUs (AMD EPYC), summing to 38 s.", "r²SCAN+SOC single point with band energies (8 atoms, 32 k-points, bands at 10 k-points): 12 s on 4 vCPUs (AMD EPYC).", "Together these used 6.1 vCPU-minutes."]}}